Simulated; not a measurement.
{"film": "amorphous InGaZnO₄", "defect": "one added H", "method": "Plane-wave PAW DFT in VASP 6.6.1, with the potentials In_d, Ga_d_GW, Zn, O and H, at 450 eV, in a periodic amorphous cell of about 72 metal atoms, made self-consistent at the one k-point (¼, ¼, ¼). Each run begins with a rough one in PBEsol, which in a charged cell gives a BRMIX warning, as it starts from neutral atoms. Every run is a single point at a structure that r²SCAN relaxed in our DFT code, in a cell that a learned potential had quenched. A defect's structure is a minimum from a search about one site. It needn't be the lowest there, nor its charge the stable one. The cell has one defect for about 100 O, and a uniform background cancels any charge. Its O are matched to the perfect film's by the least movement, which also names any vacant site, and a distance from the defect is from the nearest of that site and its H. r²SCAN and LAK are meta-GGAs, and HSE06 is a screened hybrid. A shift is a core electron's binding energy, as XPS sees it, less its element's mean in the perfect cell. An initial-state shift has no hole, and is that of the depth of r²SCAN's 1s level, for the metals too. A shift with the hole comes from the cost in total energy of taking an electron from one atom's O 1s, In 3d, Ga 2p or Zn 2p shell and out of the cell, while the valence electrons relax, without spin, and the atoms and the other core electrons are held. That cost less the 1s level's depth is set against its mean over eight O, or two atoms of that metal, drawn at random from the perfect cell, and the difference is added to the initial-state shift. A defect's cell is aligned with the perfect one on the levels of the half of the atoms that lie furthest from the defect. The atoms described are any hydroxyl's O, the nearest metal to any H on metal and, where electrons are trapped, the nearby metal or pair of metals whose spheres gain most s electrons in r²SCAN. Beside an H, those must also match the metals that hold the electrons in our DFT code. If that leaves no O or no metal, the most changed one is added, which is that within 4 Å whose 1s level the defect moves most, up or down. In, Ga and Zn count as bonded to O within 2.65, 2.35 and 2.5 Å, and to H within 2.45, 2.2 and 2.25, and H to O within 1.3.", "film's_making": "The film is modelled by 8 cubic, periodic and stoichiometric cells of 168 atoms, with no surface and no hydrogen of their own. A learned potential cooled each from a melt, at 10 K/ps from 1,900 to 700 K, at no pressure. r²SCAN relaxed the cells to zero pressure, though a cube keeps a shear stress of about 1 GPa, and aged them: it put a vacancy (neutral, and +2) or a proton at each O, or a hydride beside each metal atom, relaxed, undid that and relaxed again, and kept any form that was over 0.04 eV lower with no O–O or metal–metal bond. A wider search can still find lower ones. A sputtered or ALD film isn't made so, and its structure may differ.", "known_errors": "An initial-state shift can have the wrong sign beside a defect: in our first 450 or so defects, r²SCAN's hole added 0.4 to 1.0 eV at a hydroxyl, and took 0.3 to 1.0 eV from a metal with trapped electrons, 0.2 ± 0.1 from a hydride's metal and 0.1 ± 0.2 from an O beside a vacancy. Beside a charged defect that was alone, with no free carriers, the shifts would be roughly 0.2 eV higher for each positive charge and lower for each negative one, which can be 100% of them, and that isn't added. The few drawn atoms leave the zero of the shifts with a hole unsure by about 0.04 eV, or 8% of a shift of 0.5 eV. In five defects' cells, a cutoff of 600 eV or four k-points moved r²SCAN's shifts by at most 0.01 eV, or 2% of their mean size. Between gases, such shifts were within about 5% of those of PySCF with all electrons, though each metal had only two or three gases. No larger cell was tried, and no second code has repeated a film.", "lab_check": "Against hydroxyls' measured O 1s shifts in eight crystalline hydroxides and oxyhydroxides, r²SCAN's were 14% (0.16 eV) off on average, mostly too small, which passes our bar of 25%. LAK's and HSE06's were 12% off. In amorphous InGaZnO₄, ZnGa₂O₄ and ZnAl₂O₄, seven separations of O 1s from a metal's line, less the same in that metal's own oxide, were 92% (0.23 eV) off in r²SCAN, which misses that bar, though the sources themselves scatter by 0.1 to 0.3 eV. The shifts of metal–metal bonds in GaSe and InSe had the right sign and were 33% too small, but are too few for a test. No shift at a vacancy or a hydride was checked.", "series": "XPS shifts: added H atoms in amorphous InGaZnO₄", "cell": {"name": "cell 4, site 130", "atoms_with_no_defect": "In24 Ga24 Zn24 O96", "side_Å": 12.96, "film's_density_g/cm³": 5.84}, "charge": "−1", "hydrogen_is": "H on metal", "atoms_within_4_Å_of_the_defect_or_described_below,_by_their_numbers_in_this_cell,_xyz_in_Å": "H 168: 0.00 0.00 0.00; Zn 59: 0.12 -1.03 -1.24; Ga 32: -1.10 1.26 0.06; O 107: 2.00 -1.25 -0.70; O 85: 0.29 2.41 -0.50; O 83: -1.48 0.93 1.85; O 140: -2.56 0.13 -0.50; O 130: 0.24 -2.03 1.92; Zn 70: 2.09 -1.61 1.36; O 120: -0.87 -2.69 -1.02; O 99: -0.60 -0.47 -3.00; Zn 55: 2.74 0.27 -1.67; Ga 29: -0.87 -3.12 0.78; O 124: 1.69 1.42 -2.75; Zn 66: -0.33 1.24 3.29; Zn 68: -2.51 -0.21 -2.48; In 21: -3.10 -0.42 1.68; Zn 50: 1.32 3.27 1.00; O 128: -2.34 2.82 0.09; O 166: 3.29 -0.02 1.74; Ga 30: 0.60 2.96 -2.30; O 155: -2.23 -2.47 1.89; Ga 25: -1.10 -1.79 3.35", "about_this_form": ["This form came from a search for H on metal, which usually isn't the lowest at this charge: in r²SCAN a hydroxyl beside a metal–metal bond is often lower."], "atoms": [{"line": "O 1s of atom 85", "is": "the most changed O within 4 Å", "neighbours_(and_how_many_O_each_metal_has)": "Ga at 1.89 Å (4 O), Ga at 1.91 Å (5 O), Zn at 2.02 Å (4 O)", "from_the_defect_Å": 2.48, "in_the_perfect_film": "Ga at 1.82 Å (4 O), Ga at 1.96 Å (5 O), Zn at 2.06 Å (4 O)", "moved_from_there_Å": 0.48, "initial-state_shift_in_r²SCAN_eV": -0.12, "of_which_the_change_from_the_perfect_film_eV": -0.48, "shift_with_the_hole_eV": {"r²SCAN": -0.08, "LAK": -0.08, "HSE06": -0.09}}, {"line": "Zn 2p of atom 59", "is": "the nearest metal to an H on metal", "neighbours": "O at 1.94, 1.97 and 1.98 Å; H at 1.62 Å; nearest metal Ga at 2.91 Å", "from_the_defect_Å": 1.62, "in_the_perfect_film": "O at 1.87, 1.90 and 1.91 Å; nearest metal Zn at 2.94 Å", "moved_from_there_Å": 0.25, "initial-state_shift_in_r²SCAN_eV": 0.33, "of_which_the_change_from_the_perfect_film_eV": -0.47, "shift_with_the_hole_eV": {"r²SCAN": -0.01, "LAK": -0.06, "HSE06": -0.03}}], "other_atoms_within_4_Å": {"columns": "the atom (and its neighbours), its distance from the defect in Å, its initial-state shift in r²SCAN, and the change in that from the perfect film, in eV", "rows": ["Ga 32 (4 O and 1 H, was 4 O) 1.68 -0.08 -0.11", "O 107 (InZn3) 2.46 -0.01 -0.33", "O 83 (InGaZn2, was InGaZn) 2.54 -0.31 -0.02", "O 140 (In2GaZn) 2.61 -0.15 -0.20", "O 130 (Ga2Zn) 2.81 -0.48 0.09", "Zn 70 (5 O) 2.97 -0.39 0.03", "O 120 (In2GaZn) 3.01 0.27 -0.10", "O 99 (GaZn3, was GaZn2) 3.09 0.29 -0.09", "Zn 55 (4 O) 3.22 -0.25 0.00", "Ga 29 (4 O) 3.33 -0.08 0.04", "O 124 (Ga2Zn) 3.53 -0.07 0.01", "Zn 66 (4 O) 3.53 0.32 0.14", "Zn 68 (4 O) 3.54 0.04 0.03", "In 21 (6 O) 3.55 -0.20 -0.01", "Zn 50 (4 O) 3.66 0.07 -0.02", "O 128 (InGa2Zn) 3.66 -0.08 -0.31", "O 166 (InGaZn) 3.72 -0.17 0.01", "Ga 30 (5 O) 3.80 0.09 -0.04", "O 155 (InGa3) 3.83 -0.19 0.07", "Ga 25 (5 O) 3.95 0.23 0.07"]}, "initial-state_shifts_in_r²SCAN_of_the_cell's_96_O": {"mean_change_from_the_perfect_film_of_the_11_within_4_Å_eV": -0.12, "greatest_eV": {"here": 1.18, "at_the_same_sites_in_the_perfect_film": 1.13}, "number_over_+0.8_eV": {"here": 1, "at_the_same_sites_in_the_perfect_film": 1}}, "rough_addition_to_the_shifts_beside_the_defect_if_it_were_alone,_with_no_background_or_free_carriers,_as_a_point_charge_in_the_film's_calculated_static_permittivity_eV": -0.2, "mean_seconds_for_one_hole_on_16_vCPUs,_with_the_last_two_starting_from_r²SCAN's_orbitals": {"the start in PBEsol": 333, "r²SCAN": 499, "LAK": 588, "HSE06": 2682}, "run_times": ["r²SCAN ground state, with core levels and field gradients, in VASP, 2 runs (168 to 169 atoms): 1,557 to 1,881 s each on 16 vCPUs (AMD EPYC, Intel Xeon).", "single points with a core hole in r²SCAN, then LAK, then HSE06, in VASP, 2 runs (169 atoms): 3,756 to 4,450 s each on 16 vCPUs (AMD EPYC, Intel Xeon).", "LAK ground state, with core levels and field gradients, in VASP (169 atoms): 603 s on 16 vCPUs (Intel Xeon).", "HSE06 ground state, with core levels and field gradients, in VASP (169 atoms): 2,847 s on 16 vCPUs (AMD EPYC)."]}